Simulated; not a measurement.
{"material": "amorphous C₈₅H₁₅ at 2.180 g/cm³", "nominal_atomic_percent": {"C": 85.0, "H": 15.0}, "how_its_cells_were_made": "Learned potentials (NEPs) cooled 6 melts of about 112 atoms (starting temperature 4000 K) at 140 K/ps, at the stated density. Of several coolings of each, the amorphous one of lowest energy was annealed by the learned potential PET-MAD. The amorphous ones were 4 from NEP89. VASP, in r²SCAN+rVV10 without spin, then relaxed each glass's atoms at 0 K. Springs hindered gas molecules from forming while it was hot. The density is an input. So fast a quench leaves far more dangling bonds than a real film has, and the composition may really crystallise or unmix.", "cell": "Number 1 of 4. One cell's values scatter about the glass's.", "atoms_in_the_cell": {"C": 98, "H": 18}, "structure": {"method": "A learned potential's quench, last relaxed in r²SCAN+rVV10 by our DFT code.", "cubic_cell_side_angstrom": 9.692, "positions_angstrom": {"C": [[0.91, 1.35, 5.05], [7.76, 4.34, 0.24], [0.92, 7.92, 6.37], [7.34, 3.17, 2.39], [7.69, 6.01, 5.07], [7.72, 4.91, 4.17], [4.59, 2.26, 5.81], [3.73, 6.16, 1.73], [7.5, 1.92, 7.13], [6.12, 5.54, 1.67], [0.63, 5.62, 3.45], [0.53, 2.67, 0.94], [6.67, 4.02, 4.52], [9.37, 8.92, 9.48], [8.59, 7.84, 2.27], [5.3, 7.7, 0.85], [0.24, 9.24, 8.29], [2.06, 4.39, 1.46], [3.19, 1.45, 4.04], [2.31, 1.5, 5.15], [7.54, 3.14, 9.27], [3.69, 0.99, 7.31], [2.47, 6.11, 6.64], [8.02, 2.94, 7.96], [2.78, 3.21, 0.76], [3.43, 8.49, 2.55], [1.49, 3.94, 6.35], [8.06, 9.22, 2.85], [0.71, 8.77, 0.91], [3.17, 8.19, 7.64], [4.74, 2.5, 2.06], [3.13, 2.03, 6.34], [5.36, 8.48, 9.21], [7.24, 1.84, 1.58], [2.24, 7.48, 6.85], [5.56, 7.13, 5.44], [0.38, 0.54, 4.03], [8.61, 6.65, 0.06], [2.72, 3.38, 6.76], [7.13, 0.43, 2.04], [1.26, 6.67, 2.54], [6.83, 8.3, 8.59], [1.47, 0.41, 8.19], [4.04, 7.51, 1.56], [0.03, 4.5, 2.7], [2.92, 1.24, 2.63], [7.78, 7.34, 1.04], [9.02, 3.79, 7.44], [6.98, 8.16, 7.25], [8.3, 7.93, 6.62], [1.53, 5.26, 5.92], [8.3, 4.38, 2.88], [4.94, 3.69, 6.21], [5.65, 9.62, 5.75], [6.94, 1.99, 0.21], [9.1, 5.04, 8.04], [4.32, 7.66, 8.27], [4.48, 6.29, 8.1], [5.88, 4.47, 5.6], [8.74, 0.33, 3.9], [0.34, 7.22, 5.2], [0.22, 3.25, 6.47], [2.7, 9.65, 2.06], [3.44, 2.31, 1.8], [1.91, 9.55, 0.85], [4.78, 5.23, 1.82], [6.45, 3.08, 3.55], [6.07, 1.25, 9.0], [9.58, 8.5, 7.09], [6.36, 5.89, 5.86], [0.74, 3.88, 1.7], [3.83, 4.19, 6.95], [7.26, 4.52, 1.65], [9.61, 2.04, 5.88], [3.56, 0.74, 8.83], [0.83, 5.88, 4.81], [5.27, 2.38, 3.36], [4.66, 7.15, 4.36], [8.37, 5.35, 9.17], [7.8, 0.79, 4.89], [2.36, 5.69, 1.83], [6.24, 1.41, 7.63], [4.42, 2.02, 4.37], [6.63, 9.3, 3.3], [0.36, 7.8, 1.88], [5.16, 1.03, 6.67], [4.92, 0.34, 9.44], [1.68, 2.31, 0.3], [8.08, 8.08, 9.46], [2.87, 9.57, 7.81], [3.61, 5.56, 7.28], [8.54, 7.06, 5.55], [2.1, 0.95, 9.49], [6.37, 6.84, 1.16], [5.89, 8.27, 6.19], [6.54, 0.21, 4.63], [8.24, 1.56, 5.98], [3.91, 8.25, 3.85]], "H": [[9.35, 2.04, 1.0], [4.47, 4.3, 2.21], [0.08, 5.8, 7.66], [6.8, 9.55, 1.19], [1.05, 9.68, 3.39], [6.58, 6.01, 6.93], [1.92, 7.23, 3.2], [5.29, 5.75, 8.59], [5.3, 3.04, 1.32], [0.37, 7.93, 4.36], [3.75, 9.06, 4.57], [3.52, 3.5, 0.0], [1.21, 1.24, 7.54], [4.82, 0.43, 0.83], [4.56, 6.2, 3.86], [9.68, 6.71, 0.26], [5.94, 8.53, 2.99], [8.43, 7.11, 3.06]]}}, "density": {"method": "It's an input.", "g_per_cm3": 2.18}, "pressure": {"method": "The static pressure at that density, in r²SCAN+rVV10 by our DFT code.", "known_error": "It was within 1.5 GPa of VASP's in 19 films. It depends on the quench, and isn't a prediction of a deposited film's stress.", "gpa": -0.3}, "thermal_conductivity": {"method": "Calculated by the harmonic theory of Allen and Feldman, in r²SCAN+rVV10 without spin, by our plane-wave PAW DFT code. That relaxed the cell's atoms again at its volume, to 0.003 eV/Å, and found its force constants by perturbation theory, at 500 eV and the k-point (¼, ¼, ¼). They were interpolated to 4×4×4 wavevectors. The long-ranged forces of the Born charges are left out in this cell, where the filled and empty levels at that k-point, which may be a defect's, lie within 0.5 eV, and the levels there are smeared by 0.05 eV. A mode's diffusivity sums its couplings to the others by the heat flux, and we gave that sum's delta function a Gaussian's standard deviation of 2.6 meV, which is four spacings of the lower half of the modes. The modes have Bose–Einstein statistics, and the structure is frozen at every temperature. Anharmonicity, the long free paths of sound waves, any electrons' heat and a film's interfaces are left out.", "known_error": "It failed its check, and can read far too low. For 17 films of silicon nitride, silicon and carbon at room temperature, it gave a median 0.7 of the measured value, and 0.4 to 1.0 for eight in ten. It told them apart no better than one constant does. Hydrogenated silicon came out at a third of the measured value, and a bulk diamond-like carbon at under a tenth. Three carbon films read 0.8 to 1.5 at room temperature, and 0.4 to 0.9 at 100 K.", "cautions": ["Some of these results are doubtful; see the notes after them."], "at_300_k_w_per_m_k": 1.59, "along_x_y_and_z_at_300_k_w_per_m_k": [1.73, 1.59, 1.45], "by_temperature_w_per_m_k": {"100 K": 0.432, "150 K": 0.768, "200 K": 1.09, "250 K": 1.36, "300 K": 1.59, "400 K": 1.94, "500 K": 2.16, "600 K": 2.32}, "notes_on_the_results": {"cautions": ["In this cell, halving or doubling the Gaussian changes the value at 100 K by 21%."]}}, "notes_on_the_results": {"remarks": ["2 of the 6 melts ended with crystallites or stacked layers, and are left out."]}, "run_times": ["r²SCAN+rVV10 relaxation, perturbation theory and Allen–Feldman sums in our DFT code (116 atoms): 435 s on 16 vCPUs (AMD EPYC)."]}